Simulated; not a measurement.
{"formula": "PbPaF7", "space_group": "P2_1/m", "property": "band gap", "method": {"name": "HSE06, without phonons or spin–orbit coupling, but for the values that name the coupling", "program": "dft", "known_error": "In our three tests on gaps that end in an empty f level, HSE06 without spin–orbit coupling lay 0 to 1.1 eV above the measured optical gap."}, "notes": ["The change that spin–orbit coupling makes to the gap is from HSE06 made self-consistent with it.", "In our tests on five halides of Tl or Pb, HSE06's gap with the coupling was 0.4 to 1.0 eV narrower than the measured one.", "Coordinates of k are in the reciprocal axes of the conventional cell.", "The remaining notes are on the crystal's structure and ground state.", "Few compounds of Pa have been made, so a missing competing phase is likelier than usual."], "values": {"band_gap_eV": 5.28, "gap_type": "direct", "valence_top_at": "zone-boundary point k = (0.5, 0, −0.5)", "conduction_bottom_at": "zone-boundary point k = (0.5, 0, −0.5)", "least_direct_gap_eV": 5.28, "band_gap_with_spin_orbit_eV": 5.06, "least_direct_gap_with_spin_orbit_eV": 5.06}, "structure": {"cell": {"a": 5.064, "b": 7.592, "c": 7.054, "beta": 93.43}, "sites": [["Pb", "2e", 0.0151, 0.25, 0.3029], ["Pa", "2e", 0.4677, 0.25, 0.7889], ["F", "2e", 0.1323, 0.25, 0.9612], ["F", "2e", 0.6216, 0.25, 0.5109], ["F", "2e", 0.6397, 0.25, 0.0864], ["F", "4f", 0.1952, 0.066, 0.6436], ["F", "4f", 0.3007, 0.5168, 0.1948]], "relaxed_in": "r²SCAN", "starting_structure": "a guess, made by putting other elements into another crystal's structure, and relaxing or resizing it with learned potentials"}, "ground_state": {"method": "r²SCAN", "program": "dft", "energy_above_hull_meV_per_atom": 0, "band_gap_eV": 3.93, "band_gap_with_spin_orbit_eV": 3.69, "magnetic_order": "none"}, "run_times": {"this_property": ["HSE06 single point with band energies (18 atoms, 24 k-points, bands at 5 k-points): 58 s on 16 vCPUs (AMD EPYC).", "HSE06 single point (18 atoms, 16 k-points): 34 s on 16 vCPUs (Intel Xeon).", "HSE06+SOC single point (18 atoms, 16 k-points): 5.4 min on 16 vCPUs (AMD EPYC).", "Together these used 1.8 vCPU-hours."]}}